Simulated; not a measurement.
{"formula": "Cs3LiTh2S6", "space_group": "C2/m", "property": "effective masses", "method": {"name": "r²SCAN+rVV10 without spin–orbit coupling or phonons, as the bare bands' conductivity masses, averaged over each edge's carriers at 300 K", "program": "The DFT code and BoltzTraP2 26.3.1", "known_error": "We have no test on the bands of thorium, whose masses depend strongly on the functional."}, "notes": ["A carrier's mass is the harmonic mean over directions.", "The distance to the next band is the least at one k-point, among the states within 0.1 eV of the edge.", "In reality an actinide's 5f bands are much changed by spin–orbit coupling and by correlation, which are left out, so the figures for any edge that is made of them are only a rough guide.", "Coordinates of k are in the reciprocal axes of the conventional cell.", "The remaining notes are on the crystal's structure and ground state.", "The gap in r²SCAN+rVV10 is typically 20 to 30% too narrow, by our tests."], "values": {"electron_mass_mₑ": 0.72, "electron_masses_by_direction_mₑ": {"at 13° from a": 0.6, "along b": 0.75, "at 13° from the normal to the ab plane": 0.84}, "electron_density_of_states_mass_mₑ": 1.4, "effective_density_of_conduction_states_at_300_K_per_cm3": 4.1e+19, "conduction_bottom_at": "zone-boundary point k = (0.5, 0.5, −0.5)", "distance_to_the_next_conduction_band_eV": 0.28, "hole_mass_mₑ": 2.6, "hole_masses_by_direction_mₑ": {"along b": 2.2, "at 5° from a": 2.4, "at 5° from the normal to the ab plane": 3.2}, "hole_density_of_states_mass_mₑ": 8.1, "effective_density_of_valence_states_at_300_K_per_cm3": 5.8e+20, "valence_top_at": "near k = (0.08, 0.99, −0.33)", "distance_to_the_next_valence_band_eV": 0.0}, "structure": {"cell": {"a": 7.232, "b": 12.577, "c": 8.361, "beta": 106.46}, "sites": [["Cs", "2a", 0, 0, 0], ["Cs", "4g", 0, 0.3427, 0], ["Li", "2d", 0, 0.5, 0.5], ["Th", "4h", 0, 0.167, 0.5], ["S", "4i", 0.2164, 0, 0.6817], ["S", "8j", 0.2373, 0.3248, 0.6894]], "relaxed_in": "r²SCAN+rVV10", "starting_structure": "a calculated one from the Alexandria database"}, "ground_state": {"method": "r²SCAN+rVV10", "program": "dft", "energy_above_hull_meV_per_atom": 27, "magnetic_order": "none"}, "run_times": {"this_property": ["r²SCAN+rVV10 single point with band energies, 5 runs (12 atoms, 30 k-points): from 16 s (bands at 55 k-points) to 32 s (bands at 320 k-points) on 16 vCPUs (Intel Xeon), summing to 2.0 min.", "r²SCAN+rVV10 single point with band energies, 2 runs (12 atoms, 30 k-points): 14 s (bands at 1 k-point) and 23 s (bands at 12 k-points) on 4 vCPUs (Intel Xeon).", "BoltzTraP2, band interpolation and Boltzmann transport (12 atoms, 11 bands, 568 irreducible k-points): 26 s on 4 vCPUs (AMD EPYC).", "Together these used 37 vCPU-minutes."]}}